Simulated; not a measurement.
{"material": "amorphous Hf₅₃Ti₂₅Si₂₂ oxide", "family": "amorphous high-κ oxides", "design": {"base": "Hf", "second": "Si", "second_percent": 22, "third": "Ti", "third_percent": 25, "fourth": null, "fourth_percent": 0, "nitrogen": 0}, "nominal_atomic_percent": {"Hf": 17.67, "O": 66.67, "Si": 7.33, "Ti": 8.33}, "method": "One cell of this glass, which learned potentials quenched from the melt and DFT then relaxed. One cell's values scatter about the glass's. Springs kept the hot anions from pairing. So fast a quench leaves more disorder than a real glass has, and the composition may really crystallise or unmix. VASP then calculated the cells in r²SCAN+rVV10 at one k-point, without spin. A cell counts as relaxed if no force is over 0.15 eV/Å. A learned potential proposes how the ions follow a strain or a field, and directions in which it slides are pinned. That can leave one cell's modulus a fifth too high. The moduli are Voigt's averages, an upper bound. Neighbours are counted within 1.32 times the cation's usual distance to its three nearest anions, and their means are over the cations. The mean bond length averages each kind of bond's median. The formation energy is from the elements' crystals and molecules, whose runs had their own cutoff and k-meshes, with no correction. The electrons' responses are plain r²SCAN's. The spectrum is of independent electrons on a finer mesh, with the empty bands raised by HSE06's shift. Tauc's line is fitted where α is 30,000 to 200,000 per cm, and no gap is given where it ends well below the cells' lowest transitions. The index is at 633 nm, from ε∞ in a finite field, with that spectrum's dispersion.", "check_against_measurements": {"summary": "Against measurements on dense films and bulk glasses of oxides and oxynitrides, this method's mean error, and its root-mean-square error in a change, were: density 1% low and 5% (45 cases); Young's modulus 18% low and 21% (29 cases); index 1% high and 3% (34 cases); dielectric constant κ 3% low and 37% (76 cases); Tauc gap 13% low and 23% (31 cases, and 1 with no value). Over amorphous materials of all sorts, they were 1% high and 2% for 50 bond lengths, and 1% high and 13% for 53 coordination numbers. No formation energy or thermal conductivity was compared.", "properties": {"density": {"bar": "met", "least_change_taken_as_resolved": "12%"}, "Young's modulus": {"bar": "missed, with an error in a change of 21% (23% among films), against a bar of 11% and 64% for predicting no change", "least_change_taken_as_resolved": "26%"}, "refractive index": {"bar": "missed, with an error in a change of 4.1% among films, against a bar of 3.5% and 19% for predicting no change", "least_change_taken_as_resolved": "7%"}, "dielectric constant κ": {"bar": "missed, with an error in a change of 37% (45% among films), against a bar of 15% and 90% for predicting no change", "least_change_taken_as_resolved": "57%"}, "Tauc gap": {"bar": "missed, with an error in a change of 23%, against a bar of 9% and 39% for predicting no change", "least_change_taken_as_resolved": "26%"}, "mean bond length": {"bar": "missed, with an error in a change of 2.7% among films, against a bar of 2% and 22% for predicting no change", "least_change_taken_as_resolved": "4%"}, "mean coordination number": {"bar": "missed, with an error in a change of 13% (15% among films), against a bar of 10% and 69% for predicting no change", "least_change_taken_as_resolved": "17%"}}}, "atoms_in_the_cell": {"Hf": 18, "O": 68, "Si": 7, "Ti": 9}, "density_g_per_cm3": 6.438, "youngs_modulus_gpa": 116.546, "mean_coordination": 5.471, "mean_bond_length_angstrom": 1.985, "formation_energy_ev_per_atom": -3.438, "static_dielectric_constant": 14.743, "refractive_index": 2.027, "tauc_gap_ev": 4.431, "bulk_modulus_gpa": 91.912, "shear_modulus_gpa": 45.22, "electronic_dielectric_constant": 3.97, "hse06_gap_between_levels_at_gamma_ev": 4.198, "failures": [], "structure_from_the_learned_potential": {"cubic_cell_side_angstrom": 10.87, "positions_angstrom": {"Hf": [[3.838, 6.763, 7.434], [8.374, 7.19, 8.696], [6.397, 5.537, 4.496], [1.921, 2.245, 4.376], [4.33, 10.747, 6.295], [7.871, 5.964, 1.399], [1.996, 7.508, 1.174], [9.784, 8.413, 0.719], [0.218, 1.153, 1.189], [1.907, 5.408, 5.221], [4.049, 8.233, 4.141], [7.359, 8.916, 5.542], [5.162, 1.488, 9.043], [8.962, 3.187, 2.991], [10.669, 3.623, 9.132], [2.693, 2.916, 7.445], [6.235, 4.111, 7.171], [3.198, 10.76, 2.431]], "O": [[6.073, 7.484, 3.818], [1.477, 5.337, 1.481], [4.965, 6.611, 9.095], [2.012, 7.42, 8.31], [7.355, 8.095, 7.35], [5.812, 3.593, 5.082], [6.905, 4.595, 0.378], [8.486, 7.802, 2.222], [0.972, 2.074, 8.361], [7.77, 4.881, 3.182], [2.059, 9.401, 1.676], [7.478, 9.861, 3.572], [1.431, 3.525, 5.87], [8.905, 6.64, 10.706], [9.818, 10.278, 1.538], [9.502, 0.762, 3.776], [5.953, 0.462, 7.391], [4.785, 1.294, 0.181], [6.322, 3.218, 9.12], [7.185, 1.971, 2.993], [7.841, 4.979, 5.982], [0.397, 3.016, 2.702], [7.867, 2.673, 6.857], [5.701, 9.169, 9.847], [5.584, 0.783, 4.91], [0.274, 6.357, 4.699], [0.735, 5.319, 9.387], [7.164, 10.187, 1.174], [10.014, 4.17, 7.341], [3.744, 8.902, 7.35], [8.616, 7.516, 4.836], [4.785, 9.355, 2.401], [3.57, 0.287, 8.362], [8.231, 10.566, 6.205], [2.362, 1.275, 0.957], [7.451, 5.315, 8.652], [2.837, 4.997, 7.202], [7.211, 0.753, 9.396], [3.188, 10.025, 4.396], [5.079, 5.14, 3.026], [1.092, 10.157, 8.154], [8.881, 3.456, 9.875], [9.707, 4.698, 1.684], [6.316, 7.377, 0.968], [4.694, 2.854, 7.429], [3.202, 8.625, 10.338], [3.73, 1.759, 3.308], [9.162, 1.83, 1.446], [0.112, 7.6, 2.143], [3.182, 6.992, 5.507], [1.15, 0.54, 3.071], [3.722, 6.419, 0.698], [3.095, 1.572, 5.943], [0.184, 0.428, 10.256], [2.907, 6.997, 2.978], [3.659, 3.599, 1.164], [2.619, 4.282, 3.766], [0.554, 7.759, 10.441], [5.439, 5.827, 6.423], [10.755, 9.343, 4.419], [8.631, 8.984, 9.832], [3.318, 2.693, 9.555], [0.628, 0.989, 5.418], [0.48, 3.127, 0.223], [9.564, 3.329, 4.84], [5.357, 9.106, 5.529], [9.634, 0.839, 8.119], [10.221, 7.157, 8.113]], "Si": [[0.658, 6.892, 9.023], [0.026, 0.071, 4.28], [7.443, 4.137, 9.827], [3.468, 2.278, 0.264], [8.953, 3.807, 6.218], [0.257, 0.573, 8.655], [0.39, 4.178, 1.488]], "Ti": [[6.575, 8.728, 2.366], [3.508, 5.101, 2.181], [5.529, 2.162, 3.936], [10.174, 7.673, 3.924], [4.813, 7.572, 10.56], [7.91, 0.854, 7.474], [7.164, 10.024, 10.217], [2.717, 9.472, 8.718], [8.291, 0.339, 2.431]]}}, "structure_relaxed_by_dft": {"cubic_cell_side_angstrom": 10.832, "positions_angstrom": {"Hf": [[3.854, 6.749, 7.396], [8.353, 7.142, 8.66], [6.457, 5.569, 4.517], [1.892, 2.25, 4.361], [4.296, 10.707, 6.259], [7.876, 5.92, 1.402], [1.997, 7.503, 1.17], [9.762, 8.379, 0.702], [0.225, 1.119, 1.2], [1.885, 5.398, 5.222], [4.048, 8.193, 4.12], [7.341, 8.9, 5.504], [5.146, 1.451, 9.017], [8.943, 3.151, 2.993], [10.619, 3.562, 9.135], [2.69, 2.904, 7.424], [6.202, 4.086, 7.153], [3.19, 10.729, 2.418]], "O": [[6.055, 7.486, 3.776], [1.492, 5.327, 1.471], [4.982, 6.596, 9.067], [2.031, 7.353, 8.281], [7.366, 8.138, 7.343], [5.826, 3.6, 5.066], [6.856, 4.578, 0.406], [8.47, 7.771, 2.211], [0.978, 2.038, 8.332], [7.766, 4.846, 3.18], [2.004, 9.414, 1.636], [7.469, 9.83, 3.544], [1.412, 3.523, 5.861], [8.897, 6.601, 10.66], [9.77, 10.238, 1.534], [9.466, 0.838, 3.72], [5.937, 0.415, 7.366], [4.756, 1.268, 0.198], [6.26, 3.198, 9.103], [7.152, 1.972, 2.966], [7.834, 4.966, 6.001], [0.404, 2.999, 2.706], [7.829, 2.661, 6.847], [5.635, 9.2, 9.786], [5.575, 0.793, 4.885], [0.248, 6.349, 4.668], [0.74, 5.258, 9.357], [7.117, 10.177, 1.155], [9.99, 4.148, 7.352], [3.708, 8.878, 7.304], [8.493, 7.399, 4.794], [4.759, 9.319, 2.357], [3.528, 0.29, 8.321], [8.247, 10.564, 6.116], [2.343, 1.294, 0.977], [7.418, 5.281, 8.637], [2.878, 4.974, 7.167], [7.188, 0.758, 9.366], [3.195, 9.987, 4.377], [5.079, 5.179, 3.061], [1.059, 10.076, 8.098], [8.826, 3.416, 9.863], [9.687, 4.685, 1.68], [6.334, 7.375, 0.926], [4.684, 2.786, 7.39], [3.179, 8.598, 10.308], [3.707, 1.761, 3.295], [9.124, 1.829, 1.406], [0.118, 7.579, 2.144], [3.172, 6.972, 5.484], [1.14, 0.526, 3.101], [3.74, 6.424, 0.71], [3.068, 1.558, 5.912], [0.206, 0.392, 10.222], [2.895, 6.981, 2.962], [3.672, 3.603, 1.173], [2.613, 4.284, 3.769], [0.559, 7.71, 10.393], [5.459, 5.838, 6.402], [10.585, 9.325, 4.415], [8.604, 8.934, 9.799], [3.306, 2.684, 9.526], [0.584, 0.999, 5.439], [0.489, 3.099, 0.235], [9.545, 3.311, 4.844], [5.346, 9.064, 5.518], [9.588, 0.836, 8.11], [10.196, 7.11, 8.066]], "Si": [[0.67, 6.831, 8.98], [10.811, 0.09, 4.292], [7.388, 4.104, 9.814], [3.456, 2.285, 0.275], [8.937, 3.785, 6.224], [0.257, 0.547, 8.616], [0.407, 4.164, 1.489]], "Ti": [[6.546, 8.7, 2.334], [3.529, 5.104, 2.198], [5.503, 2.184, 3.919], [10.079, 7.632, 3.888], [4.811, 7.566, 10.521], [7.877, 0.833, 7.417], [7.141, 9.987, 10.159], [2.696, 9.44, 8.69], [8.243, 0.36, 2.378]]}}, "run_times": ["melt and quench on the learned potential PET-MAD-S 1.6 (with VASP's single points, to correct its pressure), 6 runs (99 to 102 atoms): 3,866 to 8,103 s each on 4 vCPUs (AMD EPYC, Intel Xeon).", "r²SCAN+rVV10 relaxation in VASP, 6 runs (99 to 102 atoms): 659 to 2,078 s each on 16 vCPUs (AMD EPYC, Intel Xeon).", "r²SCAN response to a field in VASP, 4 runs (99 to 102 atoms): 971 to 6,030 s each on 16 vCPUs (AMD EPYC, Intel Xeon).", "r²SCAN+rVV10 force constants in VASP, 4 runs (99 to 102 atoms): 666 to 1,015 s each on 16 vCPUs (AMD EPYC, Intel Xeon).", "r²SCAN+rVV10 elastic constants in VASP, 6 runs (99 to 102 atoms): 1,135 to 6,159 s each on 16 vCPUs (AMD EPYC, Intel Xeon).", "HSE06 levels in VASP, 4 runs (99 to 102 atoms): 161 to 210 s each on 16 vCPUs (AMD EPYC, Intel Xeon).", "r²SCAN optical spectrum in VASP, 4 runs (99 to 102 atoms): 485 to 842 s each on 16 vCPUs (AMD EPYC, Intel Xeon)."]}